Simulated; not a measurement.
{"formula": "Hg3Nb2(SO4)F10", "space_group": "Fdd2", "property": "spin–orbit splittings at the band edges", "method": {"name": "r²SCAN with spin–orbit coupling", "program": "dft", "known_error": "In our tests on 11 semiconductors with no atom heavier than tellurium, r²SCAN's split-off energies were typically 5% under the measured ones (in Carrier and Wei, arXiv:cond-mat/0403409), while its gaps are usually too narrow, and its spin splittings have had only one test against measurement (Sakano et al., arXiv:1205.3005)."}, "notes": ["The bands, and so the gap, were made self-consistent with spin–orbit coupling, with no atom moved.", "Coordinates of k are in the reciprocal axes of the conventional cell.", "The remaining notes are on the crystal's structure and ground state.", "The gap of a halide in r²SCAN+rVV10 is typically 25 to 35% too narrow, by our tests."], "structure": {"cell": {"a": 15.738, "b": 17.986, "c": 8.795}, "sites": [["Hg", "8a", 0, 0, 0], ["Hg", "16b", 0.1141, 0.1005, 0.961], ["Nb", "16b", 0.0572, 0.3051, 0.73], ["S", "8a", 0, 0, 0.5861], ["O", "16b", 0.041, 0.4445, 0.182], ["O", "16b", 0.0628, 0.0366, 0.4827], ["F", "16b", 0.0442, 0.1998, 0.7339], ["F", "16b", 0.0613, 0.1847, 0.2284], ["F", "16b", 0.064, 0.3047, 0.9458], ["F", "16b", 0.0665, 0.3076, 0.5165], ["F", "16b", 0.0742, 0.409, 0.7352]], "relaxed_in": "r²SCAN+rVV10", "starting_structure": "a calculated one from the Materials Project"}, "values": {"r²SCAN_gap_without_the_coupling_eV": 2.7, "r²SCAN_gap_with_the_coupling_eV": 2.73, "valence_top_at": "near k = (0.02, 0.02, 0.4)", "conduction_bottom_at": "Γ", "valence_spin_splitting_meV": 0, "conduction_spin_splitting_meV": 0, "conduction_spin_splitting_coefficient_α_eV_Å": 0.08}, "ground_state": {"method": "r²SCAN+rVV10", "program": "dft", "energy_above_hull_meV_per_atom": 0, "magnetic_order": "none"}, "notes_on_the_results": {"notes": ["Without the coupling, neither edge is a threefold level that lies clear of the other bands, so no split-off energy is given.", "Spins at the valence edge: the band's two branches lie within 1 meV of each other. The edge is a valley away from the k-points at which time reversal makes them meet, so it has no linear coefficient.", "Spins at the conduction edge: the band's two branches lie within 1 meV of each other. Near Γ they part by 2αk, with a linear coefficient α of 0.08 eV Å along [0 1 0] and next to nothing across it. The spins keep mostly to one axis, along [1 0 0]. Their component along it makes up 100% of their squared length, with each direction of k weighted by its splitting squared. Rashba's pattern makes up 49% of the spins' squared length, with the same weights."]}, "run_times": {"this_property": ["r²SCAN single point (40 atoms, 3×3×3 k-mesh): 36 s on 4 vCPUs (AMD EPYC).", "r²SCAN single point (40 atoms, 96 k-points): 35 s on 16 vCPUs (AMD EPYC).", "r²SCAN single point with band energies, 2 runs (40 atoms, 3×3×3 k-mesh): 12 s (bands at 12 k-points) and 35 s (bands at 33 k-points) on 16 vCPUs (AMD EPYC).", "r²SCAN+SOC single point with band energies (40 atoms, 3×3×3 k-mesh, with a search for the band edges over many further k-points): 4.3 min on 16 vCPUs (AMD EPYC).", "Together these used 93 vCPU-minutes."]}}